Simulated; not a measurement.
{"material": "amorphous SmTaO₄ on GaN", "family": "amorphous insulators on GaN and silicon carbide", "design": {"channel": "GaN", "host": "Ta", "guest": "Sm", "share": 0.5, "nitrogen": 0}, "what": "one cell of amorphous SmTaO₄", "formula": "Sm16Ta16O64", "method": "Quenched from the melt with the learned potential PET-MAD, which also gave the vibrations, and relaxed with its cell in r²SCAN (our DFT code). The gap with vibrations is from one snapshot, so its difference from the gap at rest is noisy. A gap is at Γ. It passes over one filled level for every 20 anions, and up to as many empty ones that are spread over fewer than ten atoms. The optical permittivity is from r²SCAN in VASP.", "check_against_measurements": {"summary": "Barriers for holes were compared with 18 photoemission values from three groups, mostly of simple oxides on GaN. A change of insulator within one group's values was 0.63 eV off, against 1.03 eV for predicting no change, but among the metal oxides alone it was hardly better than predicting no change. Barriers for electrons failed the same check (1.6 eV off, no better than no change), and oxynitrides, the interface's own dipole and the other properties are unchecked.", "properties": {"barrier for holes": {"bar": "missed, with an error in a change of 0.63 eV, where 0.5 was allowed and predicting no change gives 1.03", "least_change_taken_as_resolved": "0.65 eV"}}, "failed": {"barrier for electrons": "an error in a change of 1.63 eV, against a bar of 0.50 and 1.60 for predicting no change"}}, "caveats": ["The learned potential treated Sm as Y. DFT has Sm with its 4f shell in the core, so the edges leave out any 4f levels.", "The hybrid's gaps of these glasses can miss those of real films by about 2 eV either way. Silica's is 9.9 eV against a measured 8.9 (Afanas'ev and Stesmans, 2000), and MgO's barriers on GaN are 2.3 eV for holes and 0.1 for electrons, against a measured 1.2 and 2.8 (Supardan and colleagues, 2019)."], "caution": "Some of these results are doubtful; see the notes after them.", "quench_ps": 14.4, "partly_crystallised": false, "density_g_cm3": 7.69, "optical_permittivity_zz": 4.077, "gap_ev": {"r2scan": 4.117, "hse06": 5.205, "dielectric_dependent_pbe0": 5.929, "dielectric_dependent_pbe0_with_vibrations": 5.644}, "cations": {"Sm": {"anions_around": 7.5, "median_bond_angstrom": 2.41}, "Ta": {"anions_around": 5.688, "median_bond_angstrom": 1.979}}, "largest_force_left_ev_angstrom": 0.05, "structure_from_learned_potential": {"lattice_angstrom": [[11.074, 0.0, 0.0], [0.0, 11.074, 0.0], [0.0, 0.0, 11.074]], "sites_fractional": [["O", 0.939, 0.1656, 0.7033], ["O", 0.3916, 0.3114, 0.0967], ["Sm", 0.662, 0.8814, 0.8052], ["Sm", 0.2423, 0.2242, 0.6308], ["O", 0.9762, 0.2432, 0.4703], ["O", 0.8954, 0.7789, 0.8587], ["O", 0.3986, 0.0948, 0.9746], ["O", 0.538, 0.4735, 0.5093], ["Ta", 0.7406, 0.135, 0.9341], ["Sm", 0.2367, 0.9861, 0.3999], ["O", 0.5602, 0.4432, 0.944], ["Ta", 0.0587, 0.1873, 0.027], ["O", 0.5249, 0.6303, 0.1124], ["Sm", 0.7578, 0.7074, 0.4971], ["O", 0.6782, 0.9082, 0.3645], ["O", 0.0158, 0.0025, 0.3832], ["Sm", 0.9909, 0.4859, 0.1884], ["O", 0.3425, 0.5472, 0.0124], ["O", 0.1069, 0.6433, 0.7674], ["O", 0.3629, 0.6243, 0.5453], ["Ta", 0.2248, 0.6919, 0.6414], ["O", 0.4873, 0.9575, 0.1601], ["O", 0.6828, 0.7067, 0.9204], ["Ta", 0.818, 0.7408, 0.0251], ["Ta", 0.7193, 0.2684, 0.2627], ["O", 0.2259, 0.8225, 0.9955], ["Sm", 0.5547, 0.7928, 0.2306], ["O", 0.6247, 0.3993, 0.1878], ["O", 0.8985, 0.7808, 0.3701], ["O", 0.3601, 0.1199, 0.7397], ["O", 0.8541, 0.593, 0.08], ["O", 0.7785, 0.2925, 0.8228], ["Sm", 0.2546, 0.2992, 0.2725], ["Ta", 0.5822, 0.9598, 0.4918], ["Ta", 0.4477, 0.5827, 0.4007], ["O", 0.5638, 0.1189, 0.545], ["O", 0.8962, 0.1978, 0.9902], ["Sm", 0.7014, 0.4815, 0.7972], ["O", 0.5639, 0.3451, 0.7005], ["O", 0.184, 0.8751, 0.2273], ["Ta", 0.0057, 0.4204, 0.4994], ["Ta", 0.9512, 0.3235, 0.7659], ["Sm", 0.4688, 0.2371, 0.8573], ["Ta", 0.9338, 0.6647, 0.744], ["O", 0.8611, 0.3847, 0.6195], ["O", 0.1109, 0.5542, 0.0513], ["O", 0.1734, 0.7877, 0.4844], ["O", 0.2887, 0.1076, 0.2098], ["O", 0.9687, 0.8356, 0.0874], ["O", 0.7776, 0.626, 0.6788], ["O", 0.431, 0.9213, 0.4374], ["O", 0.3754, 0.6966, 0.2935], ["O", 0.5472, 0.5853, 0.7369], ["O", 0.6391, 0.8476, 0.6072], ["Ta", 0.115, 0.9214, 0.0839], ["Sm", 0.8598, 0.9496, 0.2549], ["O", 0.4013, 0.4487, 0.2977], ["O", 0.6118, 0.187, 0.0235], ["Ta", 0.9762, 0.0855, 0.5244], ["O", 0.9214, 0.4997, 0.821], ["O", 0.7655, 0.1135, 0.2177], ["O", 0.8103, 0.0429, 0.5418], ["O", 0.299, 0.1813, 0.4351], ["O", 0.136, 0.0567, 0.582], ["O", 0.0232, 0.064, 0.1467], ["O", 0.1054, 0.5719, 0.5417], ["O", 0.3401, 0.3701, 0.7866], ["O", 0.1489, 0.0527, 0.9572], ["O", 0.1106, 0.3066, 0.131], ["O", 0.6985, 0.282, 0.4295], ["O", 0.8611, 0.3478, 0.2338], ["O", 0.7385, 0.8132, 0.1535], ["O", 0.4826, 0.8533, 0.8589], ["O", 0.322, 0.5949, 0.7592], ["O", 0.3394, 0.3784, 0.5507], ["Sm", 0.2409, 0.6722, 0.1421], ["Ta", 0.0374, 0.698, 0.4261], ["O", 0.5297, 0.197, 0.2711], ["O", 0.0862, 0.3013, 0.8828], ["O", 0.2606, 0.8369, 0.7023], ["Sm", 0.49, 0.2808, 0.4484], ["O", 0.096, 0.6385, 0.2805], ["Sm", 0.7293, 0.2131, 0.6234], ["Sm", 0.1932, 0.4894, 0.8885], ["Ta", 0.4436, 0.1149, 0.1392], ["Sm", 0.3165, 0.9628, 0.8494], ["O", 0.597, 0.6654, 0.384], ["O", 0.9528, 0.7504, 0.5969], ["O", 0.1019, 0.4025, 0.3608], ["O", 0.9087, 0.551, 0.4325], ["Sm", 0.4756, 0.6626, 0.9051], ["O", 0.7661, 0.9714, 0.9565], ["O", 0.0868, 0.367, 0.6538], ["Ta", 0.493, 0.4557, 0.0991], ["Ta", 0.4329, 0.4705, 0.667], ["O", 0.6531, 0.096, 0.789]]}, "structure_after_r2scan": {"lattice_angstrom": [[11.304, -0.051, 0.132], [-0.051, 11.154, 0.151], [0.132, 0.151, 10.837]], "sites_fractional": [["O", 0.9406, 0.1704, 0.7331], ["O", 0.3882, 0.315, 0.082], ["Sm", 0.6977, 0.9109, 0.7971], ["Sm", 0.2226, 0.2228, 0.6504], ["O", 0.9313, 0.2275, 0.5027], ["O", 0.8999, 0.7754, 0.8411], ["O", 0.4063, 0.0973, 0.9769], ["O", 0.5162, 0.4555, 0.478], ["Ta", 0.7491, 0.1507, 0.9811], ["Sm", 0.2339, 0.9777, 0.3989], ["O", 0.557, 0.4519, 0.9351], ["Ta", 0.0775, 0.1863, 0.0363], ["O", 0.5029, 0.6435, 0.0966], ["Sm", 0.7582, 0.7046, 0.479], ["O", 0.6887, 0.9041, 0.3691], ["O", 0.9857, 0.0027, 0.3933], ["Sm", 0.9871, 0.4766, 0.1998], ["O", 0.341, 0.5474, 0.9913], ["O", 0.125, 0.6977, 0.7566], ["O", 0.359, 0.6119, 0.5256], ["Ta", 0.2474, 0.7114, 0.6311], ["O", 0.5034, 0.9885, 0.179], ["O", 0.6945, 0.6952, 0.9056], ["Ta", 0.8268, 0.7267, 0.0109], ["Ta", 0.6869, 0.2749, 0.2477], ["O", 0.2358, 0.8209, 0.9855], ["Sm", 0.5552, 0.803, 0.2107], ["O", 0.5971, 0.4207, 0.1996], ["O", 0.911, 0.7663, 0.341], ["O", 0.3766, 0.1318, 0.7254], ["O", 0.8595, 0.5804, 0.0698], ["O", 0.7752, 0.3045, 0.8579], ["Sm", 0.2567, 0.3069, 0.3019], ["Ta", 0.5794, 0.9367, 0.497], ["Ta", 0.4484, 0.5831, 0.3767], ["O", 0.5862, 0.0813, 0.5751], ["O", 0.9201, 0.2198, 0.985], ["Sm", 0.709, 0.4915, 0.7909], ["O", 0.561, 0.3376, 0.6786], ["O", 0.1728, 0.8705, 0.221], ["Ta", 0.9818, 0.4099, 0.5217], ["Ta", 0.9478, 0.3176, 0.8047], ["Sm", 0.4822, 0.2512, 0.863], ["Ta", 0.9535, 0.669, 0.7212], ["O", 0.8471, 0.3851, 0.6487], ["O", 0.1134, 0.5484, 0.0567], ["O", 0.1714, 0.7786, 0.4832], ["O", 0.2794, 0.1121, 0.2134], ["O", 0.9743, 0.8246, 0.0666], ["O", 0.8008, 0.6232, 0.6644], ["O", 0.4305, 0.9253, 0.4362], ["O", 0.3803, 0.7221, 0.2996], ["O", 0.5491, 0.5752, 0.7052], ["O", 0.6276, 0.8204, 0.6101], ["Ta", 0.1175, 0.9112, 0.0683], ["Sm", 0.8586, 0.9494, 0.2309], ["O", 0.3654, 0.4879, 0.2564], ["O", 0.605, 0.2142, 0.0529], ["Ta", 0.9642, 0.0661, 0.5474], ["O", 0.9559, 0.5083, 0.8175], ["O", 0.7614, 0.1284, 0.1753], ["O", 0.8172, 0.0089, 0.6174], ["O", 0.2878, 0.1645, 0.453], ["O", 0.1202, 0.0428, 0.5975], ["O", 0.0204, 0.0527, 0.1364], ["O", 0.0629, 0.571, 0.5697], ["O", 0.3413, 0.3743, 0.7779], ["O", 0.1644, 0.0543, 0.9573], ["O", 0.1111, 0.2991, 0.1512], ["O", 0.6861, 0.253, 0.4192], ["O", 0.8255, 0.3553, 0.2216], ["O", 0.745, 0.8003, 0.1396], ["O", 0.5119, 0.8699, 0.8636], ["O", 0.3257, 0.5948, 0.7427], ["O", 0.324, 0.3691, 0.5404], ["Sm", 0.2552, 0.6622, 0.1445], ["Ta", 0.0326, 0.6868, 0.425], ["O", 0.4963, 0.2196, 0.2842], ["O", 0.1065, 0.2961, 0.8871], ["O", 0.3257, 0.8422, 0.6736], ["Sm", 0.482, 0.2389, 0.491], ["O", 0.1148, 0.6149, 0.2974], ["Sm", 0.7385, 0.209, 0.6385], ["Sm", 0.1841, 0.4982, 0.8751], ["Ta", 0.4338, 0.1312, 0.1436], ["Sm", 0.3403, 0.9671, 0.8428], ["O", 0.5971, 0.6627, 0.3654], ["O", 0.9494, 0.771, 0.5762], ["O", 0.084, 0.3763, 0.3898], ["O", 0.9054, 0.542, 0.4236], ["Sm", 0.482, 0.6718, 0.8781], ["O", 0.7897, 0.9899, 0.9744], ["O", 0.0714, 0.364, 0.6655], ["Ta", 0.4764, 0.4645, 0.0881], ["Ta", 0.4264, 0.4683, 0.6483], ["O", 0.6585, 0.1146, 0.8305]]}, "notes_on_the_results": {"known_limit": "Against 12 measured cases on GaN and SiC, ten of this method's conduction edges were within about 0.8 eV, as often high as low. MgO's was about 3 eV too low, and that of an oxide of Al and Ti 1.5 eV too high. So a change in the barrier for electrons between insulators was no better than predicting none. Where our DFT code holds a lanthanide's 4f shell in the core, it uses pslibrary's PAW files with an added f projector. That projector was set by agreement with VASP, so a repeat in VASP isn't wholly independent. "}, "run_times": ["r²SCAN and HSE06 on the channel's crystal in our DFT code (4 atoms): 11 s on 16 vCPUs (Intel Xeon).", "melt, quench and vibrations of the glass with PET-MAD, 6 runs (96 atoms): 1,898 to 2,671 s each on 4 vCPUs (AMD EPYC, Intel Xeon).", "r²SCAN relaxation of the glass in our DFT code, 6 runs (96 atoms): 141 to 667 s each on 16 vCPUs (AMD EPYC, Intel Xeon).", "levels of the glass in our DFT code, once with HSE06 and twice with dielectric-dependent PBE0, 6 runs (96 atoms): 195 to 432 s each on 16 vCPUs (AMD EPYC, Intel Xeon).", "melt and quench of the insulator on the channel with PET-MAD, 10 runs (279 atoms): 646 to 1,479 s each on 16 vCPUs (AMD EPYC, Intel Xeon).", "r²SCAN relaxation of the stack in our DFT code, 10 runs (369 atoms): 610 to 1,834 s each on 16 vCPUs (AMD EPYC, Intel Xeon)."]}